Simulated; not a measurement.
{"material": "Hf0.5Zr0.5O2 with Mg on 3.12% of the cation sites and Ta on 6.25% of the cation sites, stress-free", "series": ["Fluorite oxides with 1 Mg on cation sites and 2 Ta on cation sites, in a cell of 32 formula units, stress-free: the host changes", "Hf0.5Zr0.5O2 with 1 X on cation sites and 2 Ta on cation sites, in a cell of 32 formula units, stress-free: the element X changes", "Hf0.5Zr0.5O2 with n Mg on cation sites and 2n Ta on cation sites, in a cell of 32 formula units, stress-free: the number n changes"], "method": "Plane-wave PAW DFT in our DFT code, with static nuclei, in a neutral periodic cell of 32 formula units, Zr15Hf14Ta2MgO64. Structures were searched with the learned potential PET-MAD, which also proposed the steps, and relaxed on r²SCAN+rVV10's forces at the k-point (¼, ¼, ¼). Values in r²SCAN, PBEsol and LDA are each relaxed again in that functional, on its own lattice, and HSE06's are single points on the r²SCAN+rVV10 structures. Energies, gaps and charges are taken on four k-points that include Γ, after a search for lower electronic states, which also tries spin in the main method, and in the others if the gap is narrow. A gap is between the last filled and the first empty level there, a defect's included. The smooth cutoff is centred at 570 eV, or 510 eV in HSE06. The cell's edges are free and its angles held, but for the monoclinic phase's own. The polar phase's long axis is a, its polar and spacer layers alternate along b, and its polar axis is c. Space groups are those of the pure oxides. Each phase was tested for a plateau by relaxing its atoms further, towards 0.001 eV/Å, and then its cell if they moved, and any fall of over 0.5 meV per formula unit was kept. The cations are in one fixed quasi-random arrangement. Coordinations are Hoppe's effective ones, with their weighted bond lengths. The search for the tetragonal phase leans against forms in which Hf and Zr lose their eighth bond, and of two searches for a sevenfold phase, one that keeps it whole is preferred to one that half collapses. Two cells' levels are lined up by the mean electrostatic potential at their O atoms. There is no vibrational, surface or interface energy.", "known_errors": ["The checks against measurements give mean differences, for r²SCAN+rVV10 unless another method is named. Our marks were set beforehand. A value's is in brackets, and changes between compositions or stresses have to be within 50% of their size, with 80% going the right way.", "The polar phase's lattice constants, against measured ones of HfO2 with Ce, Y or Zr and of ZrO2: 0.6% off on 16 values (mark 1%). This met our marks.", "The HSE06 gap, against a film of Hf0.5Zr0.5O2: 6% too high on 1 value (mark 10%). This met our marks.", "The tetragonal phase's energy over the monoclinic's at 0 K, against the heats of that change in hot HfO2 and ZrO2: 28% too high on 2 values (mark 30%); the change is 98% off. This missed our marks.", "Whether the dopants with which one lab found a high remanent polarisation (Y, La, Sr, Ba, Nd, Sm and Er) favour polar over monoclinic HfO2, at 6.25%, more than those with a low one (Al, Ga, In, Mg, Co and Ni): 42 of 42 pairs go the right way. This met our marks. The order within either group wasn't tested.", "Which way HfO2's phases move with more Y, Sr, Ba, Mg or Ce, against experiment: 5 of 6 go the right way. This met our marks. The wrong one is Mg's.", "Other dopants weren't checked, nor the effects of vacancies or strain.", "VASP's r²SCAN+rVV10 differs by 6% on 23 energies (of 36 meV per formula unit on average).", "In undoped crystals, on 33 energies (of 47 meV per formula unit on average), the differences from the RPA are 6% for r²SCAN+rVV10, 33% for r²SCAN, 13% for PBEsol, 35% for LDA and 50% for HSE06.", "A doped cell's stress-free phases are searched twice, the second time harder. So a lower form may remain.", "Another quasi-random arrangement of the dopants changed 84 energies between phases by 24% on average, and 28 meV per formula unit at most."], "doubts": ["Some of these results are doubtful; see the notes after them."], "energy_over_the_polar_phase_meV_per_formula_unit": {"monoclinic (P2₁/c)": {"r²SCAN+rVV10": -38.2, "r²SCAN": -54.6, "PBEsol": -55.3, "LDA": -43.1, "HSE06": -64.6, "methods_agree_on_the_sign": "yes"}, "antipolar orthorhombic (Pbca)": {"r²SCAN+rVV10": -16.2, "r²SCAN": -12.2, "PBEsol": -13.7, "LDA": -15.7, "HSE06": -9.7, "methods_agree_on_the_sign": "yes"}, "tetragonal (P4₂/nmc)": {"r²SCAN+rVV10": 47.6, "r²SCAN": 46.9, "PBEsol": 44.2, "LDA": 38.8, "HSE06": 44.8, "methods_agree_on_the_sign": "yes"}, "non-polar orthorhombic (Pbcn)": {"r²SCAN+rVV10": 70.4, "r²SCAN": 29.8, "PBEsol": 70.0, "HSE06": 5.8, "methods_agree_on_the_sign": "yes among these, but there is no value in LDA"}}, "lowest_of_these": {"r²SCAN+rVV10": "monoclinic", "r²SCAN": "monoclinic", "PBEsol": "monoclinic", "LDA": "monoclinic", "HSE06": "monoclinic"}, "r²SCAN+rVV10_over_the_polar_phase_in_two_other_quasi_random_arrangements_searched_once_meV_per_formula_unit": [{"monoclinic": -39.8, "antipolar": -14.3, "tetragonal": 42.6, "Pbcn": 67.7}, {"monoclinic": -40.6, "antipolar": -14.4, "Pbcn": 66.1}], "changes": {"from": "Hf0.5Zr0.5O2, stress-free", "the monoclinic (P2₁/c) phase's energy over the polar phase's, in meV per formula unit": {"r²SCAN+rVV10": 0.7, "r²SCAN": 1.1, "PBEsol": 1.1, "LDA": 1.1, "HSE06": 1.0, "methods_agree_on_the_sign": "too close to tell"}, "the antipolar orthorhombic (Pbca) phase's energy over the polar phase's, in meV per formula unit": {"r²SCAN+rVV10": 0.6, "r²SCAN": 0.8, "PBEsol": 0.3, "LDA": 0.2, "HSE06": 0.8, "methods_agree_on_the_sign": "too close to tell"}, "the tetragonal (P4₂/nmc) phase's energy over the polar phase's, in meV per formula unit": {"r²SCAN+rVV10": -6.3, "r²SCAN": -9.5, "PBEsol": -6.3, "LDA": -0.4, "HSE06": -9.4, "methods_agree_on_the_sign": "too close to tell"}, "the non-polar orthorhombic (Pbcn) phase's energy over the polar phase's, in meV per formula unit": {"r²SCAN+rVV10": -17.9, "r²SCAN": -16.7, "PBEsol": -15.5, "HSE06": -13.7, "methods_agree_on_the_sign": "yes among these, but there is no value in LDA"}, "the polar phase's gap, in eV": {"r²SCAN+rVV10": -0.42, "r²SCAN": -0.41, "PBEsol": -0.37, "LDA": -0.4, "HSE06": -0.43, "methods_agree_on_the_sign": "yes"}, "the polar phase's last filled and first empty levels, in eV": {"HSE06": [0.08, -0.35]}}, "phases": {"polar orthorhombic (Pca2₁)": {"search": "PET-MAD relaxed 51 starts, of which 51 kept this phase, and r²SCAN+rVV10 refined 2.", "r²SCAN+rVV10": {"a_b_c_A": [5.242, 5.024, 5.053], "volume_per_cation_site_A3": 33.28, "by_element": {"Ta": {"coordination": 6.6, "bond_A": 2.045, "bader_charge_e": 3.04}, "Hf": {"coordination": 6.8, "bond_A": 2.13, "bader_charge_e": 2.73}, "Zr": {"coordination": 6.7, "bond_A": 2.142, "bader_charge_e": 2.69}, "Mg": {"coordination": 6.3, "bond_A": 2.16, "bader_charge_e": 1.78}, "O": {"coordination": 3.4, "bond_A": 2.129, "bader_charge_e": -1.35}}, "mean_anion_shifts_from_fluorite_A": {"tetragonal_along_a": 0.355, "polar_along_c": 0.282, "antipolar_along_c": 0.285}, "rms_shift_from_the_pure_phase_A": 0.06}, "r²SCAN": {"a_b_c_A": [5.26, 5.035, 5.069]}, "PBEsol": {"a_b_c_A": [5.235, 5.02, 5.047]}, "LDA": {"a_b_c_A": [5.189, 4.982, 5.005]}, "gap_eV": {"r²SCAN+rVV10": 4.16, "r²SCAN": 4.17, "PBEsol": 3.66, "LDA": 3.65, "HSE06": 5.29}}, "monoclinic (P2₁/c)": {"search": "PET-MAD relaxed 51 starts, of which 51 kept this phase, and r²SCAN+rVV10 refined 2.", "r²SCAN+rVV10": {"a_b_c_A": [5.267, 5.094, 5.193], "angles_deg": [90.0, 90.0, 99.2], "volume_per_cation_site_A3": 34.39, "by_element": {"Ta": {"coordination": 6.7, "bond_A": 2.046, "bader_charge_e": 3.04}, "Hf": {"coordination": 6.7, "bond_A": 2.126, "bader_charge_e": 2.72}, "Zr": {"coordination": 6.6, "bond_A": 2.135, "bader_charge_e": 2.68}, "Mg": {"coordination": 6.3, "bond_A": 2.159, "bader_charge_e": 1.78}, "O": {"coordination": 3.4, "bond_A": 2.126, "bader_charge_e": -1.35}}}, "r²SCAN": {"a_b_c_A": [5.305, 5.119, 5.188], "angles_deg": [90.0, 90.0, 99.4]}, "PBEsol": {"a_b_c_A": [5.275, 5.098, 5.18], "angles_deg": [90.0, 90.0, 99.6]}, "LDA": {"a_b_c_A": [5.219, 5.053, 5.148], "angles_deg": [90.0, 90.0, 99.5]}, "gap_eV": {"r²SCAN+rVV10": 4.07, "r²SCAN": 4.05, "PBEsol": 3.53, "LDA": 3.53, "HSE06": 5.16}, "last_filled_and_first_empty_levels'_shifts_from_the_polar_phase_eV": {"HSE06": [0.0, -0.13]}}, "antipolar orthorhombic (Pbca)": {"search": "PET-MAD relaxed 51 starts, of which 51 kept this phase, and r²SCAN+rVV10 refined 2.", "r²SCAN+rVV10": {"a_b_c_A": [5.227, 4.999, 5.056], "volume_per_cation_site_A3": 33.02, "by_element": {"Ta": {"coordination": 6.7, "bond_A": 2.049, "bader_charge_e": 3.04}, "Hf": {"coordination": 6.8, "bond_A": 2.133, "bader_charge_e": 2.73}, "Zr": {"coordination": 6.8, "bond_A": 2.145, "bader_charge_e": 2.69}, "Mg": {"coordination": 6.6, "bond_A": 2.178, "bader_charge_e": 1.78}, "O": {"coordination": 3.4, "bond_A": 2.131, "bader_charge_e": -1.35}}}, "r²SCAN": {"a_b_c_A": [5.237, 5.013, 5.07]}, "PBEsol": {"a_b_c_A": [5.222, 4.994, 5.05]}, "LDA": {"a_b_c_A": [5.182, 4.955, 5.007]}, "gap_eV": {"r²SCAN+rVV10": 4.15, "r²SCAN": 4.15, "PBEsol": 3.65, "LDA": 3.65, "HSE06": 5.28}, "last_filled_and_first_empty_levels'_shifts_from_the_polar_phase_eV": {"HSE06": [-0.07, -0.08]}}, "tetragonal (P4₂/nmc)": {"search": "PET-MAD relaxed 59 starts, of which 59 kept this phase, and r²SCAN+rVV10 refined 8.", "r²SCAN+rVV10": {"a_b_c_A": [5.191, 5.064, 5.065], "volume_per_cation_site_A3": 33.29, "by_element": {"Ta": {"coordination": 5.6, "bond_A": 1.991, "bader_charge_e": 3.03}, "Hf": {"coordination": 6.6, "bond_A": 2.131, "bader_charge_e": 2.74}, "Zr": {"coordination": 6.6, "bond_A": 2.147, "bader_charge_e": 2.7}, "Mg": {"coordination": 5.1, "bond_A": 2.093, "bader_charge_e": 1.77}, "O": {"coordination": 3.2, "bond_A": 2.128, "bader_charge_e": -1.35}}, "rms_shift_from_the_pure_phase_A": 0.21, "share_of_Hf_and_Zr_with_eight_bonds_of_those_that_vacancies_allow": 0.62}, "r²SCAN": {"a_b_c_A": [5.216, 5.076, 5.077]}, "PBEsol": {"a_b_c_A": [5.177, 5.06, 5.061]}, "LDA": {"a_b_c_A": [5.115, 5.021, 5.021]}, "gap_eV": {"r²SCAN+rVV10": 4.37, "r²SCAN": 4.34, "PBEsol": 3.85, "LDA": 3.86, "HSE06": 5.51}, "last_filled_and_first_empty_levels'_shifts_from_the_polar_phase_eV": {"HSE06": [-0.11, 0.12]}}, "non-polar orthorhombic (Pbcn)": {"search": "PET-MAD relaxed 51 starts, of which 51 kept this phase, and r²SCAN+rVV10 refined 2.", "r²SCAN+rVV10": {"a_b_c_A": [5.675, 4.935, 5.189], "volume_per_cation_site_A3": 36.33, "by_element": {"Ta": {"coordination": 5.8, "bond_A": 1.986, "bader_charge_e": 3.06}, "Hf": {"coordination": 5.8, "bond_A": 2.078, "bader_charge_e": 2.74}, "Zr": {"coordination": 5.7, "bond_A": 2.093, "bader_charge_e": 2.7}, "Mg": {"coordination": 5.9, "bond_A": 2.095, "bader_charge_e": 1.77}, "O": {"coordination": 2.9, "bond_A": 2.078, "bader_charge_e": -1.35}}}, "r²SCAN": {"a_b_c_A": [5.724, 4.927, 5.216]}, "PBEsol": {"a_b_c_A": [5.687, 4.926, 5.188]}, "gap_eV": {"r²SCAN+rVV10": 4.68, "r²SCAN": 4.66, "PBEsol": 4.18, "HSE06": 5.8}, "last_filled_and_first_empty_levels'_shifts_from_the_polar_phase_eV": {"HSE06": [-0.31, 0.2]}}}, "r²SCAN+rVV10_structure_of_the_polar_phase": {"cell_A": [[10.485, 0.0, 0.0], [0.0, 10.049, 0.0], [0.0, 0.0, 10.107]], "fractional_positions": {"Ta": "0.0176 0.0088 0.0005; 0.5151 0.5111 0.4957", "Hf": "0.0160 0.0093 0.5005; 0.9819 0.2423 0.7505; 0.0193 0.5093 0.4966; 0.9877 0.7380 0.2484; 0.2634 0.2435 0.5028; 0.2659 0.7368 0.4926; 0.4826 0.2441 0.2485; 0.4829 0.2426 0.7502; 0.5150 0.5109 0.0007; 0.4820 0.7387 0.2485; 0.7328 0.0093 0.7495; 0.7655 0.2415 0.9981; 0.7652 0.2404 0.4993; 0.7646 0.7423 0.0023", "Zr": "0.9873 0.2446 0.2495; 0.0183 0.5090 0.0028; 0.9855 0.7402 0.7472; 0.2356 0.0088 0.2516; 0.2352 0.0070 0.7518; 0.2682 0.2496 0.0082; 0.2326 0.5072 0.7471; 0.2639 0.7353 0.0038; 0.5146 0.0086 0.9993; 0.5142 0.0101 0.4987; 0.4825 0.7419 0.7489; 0.7344 0.0076 0.2492; 0.7360 0.5069 0.2488; 0.7342 0.5091 0.7495; 0.7680 0.7429 0.4991", "Mg": "0.2320 0.5021 0.2597", "O": "0.1332 0.1396 0.1231; 0.1162 0.1453 0.3773; 0.1329 0.1464 0.6282; 0.1070 0.1382 0.8791; 0.0669 0.4069 0.1762; 0.1813 0.4084 0.4408; 0.0611 0.4116 0.6819; 0.1820 0.4088 0.9255; 0.1267 0.6503 0.1228; 0.1187 0.6468 0.3750; 0.1338 0.6456 0.6229; 0.1167 0.6457 0.8732; 0.0617 0.9141 0.1750; 0.1829 0.9105 0.4316; 0.0643 0.9124 0.6821; 0.1793 0.9141 0.9386; 0.3859 0.1039 0.1279; 0.3665 0.1127 0.3767; 0.3834 0.1048 0.6274; 0.3640 0.1103 0.8770; 0.3201 0.3392 0.1818; 0.4379 0.3474 0.4380; 0.3145 0.3367 0.6834; 0.4363 0.3421 0.9292; 0.3890 0.6128 0.1194; 0.3755 0.5988 0.3761; 0.3866 0.6014 0.6185; 0.3661 0.6038 0.8717; 0.3144 0.8389 0.1846; 0.4315 0.8405 0.4284; 0.3129 0.8365 0.6780; 0.4288 0.8434 0.9262; 0.6343 0.1457 0.1248; 0.6167 0.1485 0.3758; 0.6323 0.1461 0.6255; 0.6174 0.1455 0.8740; 0.5673 0.4118 0.1808; 0.6787 0.4149 0.4373; 0.5603 0.4140 0.6734; 0.6834 0.4106 0.9296; 0.6357 0.6455 0.1263; 0.6135 0.6410 0.3770; 0.6304 0.6421 0.6211; 0.6154 0.6461 0.8758; 0.5661 0.9085 0.1797; 0.6824 0.9105 0.4303; 0.5663 0.9110 0.6807; 0.6842 0.9099 0.9296; 0.8890 0.1028 0.1197; 0.8661 0.1050 0.3752; 0.8817 0.1060 0.6248; 0.8678 0.1007 0.8770; 0.8139 0.3357 0.1797; 0.9279 0.3429 0.4294; 0.8120 0.3369 0.6825; 0.9309 0.3398 0.9286; 0.8816 0.6045 0.1253; 0.8683 0.6070 0.3740; 0.8836 0.6044 0.6240; 0.8652 0.6130 0.8754; 0.8163 0.8379 0.1823; 0.9349 0.8414 0.4309; 0.8153 0.8395 0.6823; 0.9366 0.8495 0.9373"}}, "notes_on_the_results": {"doubts": ["The cell that is listed as tetragonal is so only on average. It has distorted with the cell's own period, and only 62% of the Hf and Zr that could have eight bonds keep them. An undistorted tetragonal phase would lie higher.", "In LDA, the Pbcn phase relaxed to a structure nearer to the polar phase. It ended 0.06 Å rms from the pure polar phase, with 0 atoms over 0.7 Å from its sites, and 2% of the way to the monoclinic phase."]}, "run_times": ["one phase's search with PET-MAD, and its r²SCAN+rVV10 relaxations in our DFT code, 20 runs (96 atoms): 112 to 1,110 s each on 8 vCPUs (AMD EPYC, AMD EPYC 9755, Intel Xeon).", "tighter r²SCAN+rVV10 relaxations of the phases in our DFT code, 15 runs (96 atoms): 66 to 321 s each on 8 vCPUs (AMD EPYC 9755).", "r²SCAN+rVV10 single points in our DFT code, with a search for lower electronic states and Bader charges (96 atoms): 2,262 s on 8 vCPUs (AMD EPYC 9755).", "the phases, bands and saddle relaxed again in r²SCAN, in our DFT code, with steps from PET-MAD (96 atoms): 2,720 s on 8 vCPUs (AMD EPYC 9755).", "tighter r²SCAN relaxations of the phases in our DFT code (96 atoms): 288 s on 8 vCPUs (AMD EPYC 9755).", "r²SCAN single points in our DFT code, with a search for lower electronic states (96 atoms): 950 s on 8 vCPUs (AMD EPYC 9755).", "the phases, bands and saddle relaxed again in PBEsol, in our DFT code, with steps from PET-MAD (96 atoms): 1,448 s on 8 vCPUs (AMD EPYC 9755).", "tighter PBEsol relaxations of the phases in our DFT code (96 atoms): 196 s on 8 vCPUs (AMD EPYC 9755).", "PBEsol single points in our DFT code, with a search for lower electronic states (96 atoms): 217 s on 8 vCPUs (AMD EPYC 9755).", "the phases, bands and saddle relaxed again in LDA, in our DFT code, with steps from PET-MAD (96 atoms): 2,149 s on 8 vCPUs (AMD EPYC 9755).", "tighter LDA relaxations of the phases in our DFT code (96 atoms): 230 s on 8 vCPUs (AMD EPYC 9755).", "LDA single points in our DFT code, with a search for lower electronic states (96 atoms): 196 s on 8 vCPUs (AMD EPYC 9755).", "HSE06 single points in our DFT code, with a search for lower electronic states, 2 runs (96 atoms): 80 s each on one H100.", "r²SCAN+rVV10 single points in our DFT code, with a search for lower electronic states, 3 runs (96 atoms): 190 to 294 s each on 8 vCPUs (AMD EPYC 9755)."]}